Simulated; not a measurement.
{"formula": "Cs2CrNp2Se6", "space_group": "C2/m", "property": "magnetic ground state among collinear orders", "method": {"name": "r²SCAN+rVV10", "program": "dft", "known_error": "On compounds of Ce, Yb and the actinides in our tests, it told rightly whether a magnet has a net moment or is an antiferromagnet in 29 of 41, and gave moments to 30 of 43 that have no magnetic order."}, "notes": ["The moments are spins alone, and a site's is that within a sphere whose radius is about 0.4 of its atom's shortest bond.", "A label such as Se1 counts that element's sites, in the structure's order.", "A partly filled 5f shell has several states in r²SCAN, and a calculation can end in one that is up to 0.1 eV per atom above the lowest, with another gap and another ranking of the magnetic orders.", "The moments on neptunium are the spins alone, without the orbital moment, which opposes the spin and is usually as large or larger. The real moments on neptunium, and their order, may be quite different, or they may vanish.", "r²SCAN puts the filled 5f levels of neptunium too high and the empty ones too low, so the real gap may be much wider than r²SCAN's."], "caution": "Some of these results are doubtful; see the notes after them.", "values": {"magnetic_order": "ferromagnetic", "kind_of_order_is_decided_in_this_method": false, "net_moment_μB_per_formula_unit": 10.0, "magnetisation_T": 0.32, "site_moments_μB": {"Cr": 3.06, "Np": [3.62, 3.19], "Se1": -0.09, "Se2": -0.09}, "list_of_orders": [{"order": "parallel spins", "energy_meV_per_magnetic_atom": 0}, {"order": "spins opposed in none of the Cr–Np pairs at 3.96 Å, none at 4.02 Å, none of the Np–Np pairs at 4.05 Å and all at 8.75 Å", "energy_meV_per_magnetic_atom": 0.1}, {"order": "spins opposed in none of the Cr–Np pairs at 3.96 Å, none at 4.02 Å, 1/3 of the Np–Np pairs at 4.05 Å and none at 8.75 Å", "energy_meV_per_magnetic_atom": 19.3}, {"order": "spins opposed in all of the Cr–Np pairs at 3.96 Å, none at 4.02 Å, 1/3 of the Np–Np pairs at 4.05 Å and half at 8.75 Å", "energy_meV_per_magnetic_atom": 27}, {"order": "Cr opposed to Np (spins opposed in all of the Cr–Np pairs at 3.96 Å, all at 4.02 Å, none of the Np–Np pairs at 4.05 Å and none at 8.75 Å)", "energy_meV_per_magnetic_atom": 34}]}, "structure": {"cell": {"a": 7.086, "b": 12.038, "c": 8.805, "beta": 106.17}, "sites": [["Cs", "4g", 0, 0.1728, 0], ["Cr", "2c", 0, 0, 0.5], ["Np", "4h", 0, 0.3316, 0.5], ["Se", "4i", 0.2429, 0, 0.3229], ["Se", "8j", 0.2195, 0.1524, 0.6801]], "relaxed_in": "r²SCAN+rVV10", "starting_structure": "a calculated one from the Alexandria database"}, "ground_state": {"method": "r²SCAN+rVV10", "program": "dft", "energy_above_hull_meV_per_atom": null}, "notes_on_the_results": {"notes": ["By their coarse meshes of k-points, the list's energies can be several meV off.", "The magnetic order is undecided, since the lowest states are too close to rank with confidence. One of them has opposed spins and no net moment, and the values are for another.", "This is the lowest state found from 21 collinear starts. The list's distances and energies, per Cr or Np atom, are from rougher runs with fewer k-points, on the structure relaxed from parallel spins. With the full k-points, and relaxed only where that promised a gain, the best other state lies 0.1 meV per Cr or Np atom higher. The list leaves out further states, from +20 up.", "An order of the f orbitals shifts atoms by up to 0.06 Å, which is averaged out in the structure that is given. Before that averaging, half of Np has 6 Se (2 at 2.83 and 4 at 2.84 Å) and half has 6 Se (2 at 2.90, 2 at 2.91 and 2 at 2.92 Å).", "The d and f electrons can settle in several states here, and a plain start needn't reach the lowest. So after a first relaxation and search of the magnetic orders, the DFT code searched for it, on coarse settings and with no symmetry imposed. The r²SCAN+rVV10 structure and order were then found again, starting from that search's orbitals, which may have less symmetry than the structure that is given. A lower state may still exist, as in a larger cell. The starts and orders that this record tells of are the second search's. Each search of the orbitals was also tried with a negligible U, of 10⁻⁶ eV, which can change where it ends. The crystal isn't compared with competing phases, since their orbitals weren't searched in that way. The ground state wasn't run with spin–orbit coupling, since such a run can't be started from chosen orbitals here."]}}